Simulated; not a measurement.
{"formula": "Sc2MgIn", "space_group": "Fm-3m", "property": "relaxed structure and formation energy", "method": {"name": "r²SCAN", "program": "dft", "known_error": "On alloys and other crystals with few anions or none in our tests, it missed measured formation enthalpies by 0.05 eV per atom and volumes by 1.5% on average. Its competing phases and elements may have used any of our builds. Put on one zero, their energies agreed within 0.13 meV per atom in nine of ten, but about one magnetic run in fifty ended in another state."}, "notes": ["A learned potential took the relaxation's first steps, and DFT finished it. No distortion of lower symmetry was looked for, except any that an order of spins or orbitals brings, so the crystal may be unstable against one.", "The hull is built from a list of measured and predicted phases of these elements, in the same method. Most of those were relaxed by a learned potential and then loosely by DFT, which in a few left the potential's cell as it was.", "In our tests the cohesive energies of 22 transition metals missed by 0.4 eV per atom on average, and a compound carries its elements' errors in proportion.", "The states at the Fermi level are averaged over about 0.1 eV.", "The formation energy is relative to hcp Sc (ferromagnetic in r²SCAN, unlike the real metal; the moments lower that metal by about 40 meV per Sc atom), hcp Mg and tetragonal In.", "The relaxed crystal is itself among the listed phases, one from the Materials Project."], "caution": "Some of these results are doubtful; see the notes after them.", "values": {"formation_energy_eV_per_atom": -0.355, "energy_above_hull_meV_per_atom": 5, "cohesive_energy_eV_per_atom": 3.4, "band_gap_eV": 0.0, "states_at_fermi_level_per_eV_per_atom": 0.72, "unenhanced_sommerfeld_coefficient_mJ_per_K2_per_mol_of_atoms": 1.71, "density_g_per_cm3": 4.25, "volume_Å3_per_atom": 22.39, "magnetic_order": "antiferromagnetic", "kind_of_order_is_decided_in_this_method": false, "net_moment_μB_per_formula_unit": 0.0, "dimensions_of_bonding": 3, "is_polar": false, "nearest_neighbours_Å": {"Sc–In": 3.08, "Sc–Mg": 3.08}, "neighbours": {"Sc": "4 Mg at 3.08 Å, 4 In at 3.08 Å and 6 Sc at 3.55 Å", "Mg": "8 Sc at 3.08 Å and 6 In at 3.55 Å", "In": "8 Sc at 3.08 Å and 6 Mg at 3.55 Å"}, "lowest_mixture_of_other_formulas": [{"formula": "Sc2In", "space_group": "P6_3/mmc", "share_of_atoms": 0.75, "formation_energy_eV_per_atom": -0.477, "structure_is_from": "the Materials Project"}, {"formula": "Mg", "share_of_atoms": 0.25}], "energy_above_that_mixture_meV_per_atom": 3}, "structure": {"cell": {"a": 7.102}, "sites": [["Sc", "8c", 0.25, 0.25, 0.25], ["Mg", "4a", 0, 0, 0], ["In", "4b", 0.5, 0.5, 0.5]], "relaxed_in": "r²SCAN", "before_relaxation": {"source": "a calculated one from the Materials Project", "space_group": "Fm-3m", "cell": {"a": 7.107}, "sites": [["Sc", "8c", 0.25, 0.25, 0.25], ["Mg", "4a", 0, 0, 0], ["In", "4b", 0.5, 0.5, 0.5]]}}, "notes_on_the_results": {"notes": ["The crystal lies 5 meV per atom above another structure of this formula, one from OQMD in space group Cmcm. That structure has a formation energy of −0.360 eV per atom and 22.4 Å³ per atom, and is listed with 8 atoms in its primitive cell. On its own mesh of k-points, that structure's gap is zero in r²SCAN.", "The magnetic order is undecided, since the lowest states are too close to rank with confidence. DFT often gives a metal weak moments that the real one lacks, so this one's may not be real.", "In its magnetic order, a distortion strains the crystal by up to 2.6%, which is averaged out in the structure that is given."]}, "run_times": {"relaxation_and_ground_state": ["The learned potential PET-MAD, first guess at the structure, which DFT may not use (4 atoms): 10 s on 4 vCPUs (AMD EPYC).", "r²SCAN single point, 10 runs: from 4 s (4 atoms, 8×8×8 k-mesh, light settings) to 22 s (8 atoms, 256 k-points, spin-polarised, light settings) on 4 vCPUs (Intel Xeon), summing to 2.1 min.", "r²SCAN single point (8 atoms, 1,372 k-points, spin-polarised): 21 s on 16 vCPUs (Intel Xeon).", "r²SCAN relaxation, 3 runs (4 atoms): from 6 s (432 k-points, 4 steps) to 15 s (14×14×14 k-mesh, 2 steps) on 4 vCPUs (Intel Xeon), summing to 34 s.", "r²SCAN relaxation, 3 runs (spin-polarised): from 11 s (4 atoms, 14×14×14 k-mesh, 2 steps) to 16 s (4 atoms, 14×14×14 k-mesh, 4 steps) on 16 vCPUs (Intel Xeon), summing to 40 s.", "r²SCAN single point with band energies (8 atoms, 1,372 k-points, bands at 144 k-points, spin-polarised): 16 s on 16 vCPUs (Intel Xeon).", "Together these used 32 vCPU-minutes."]}}